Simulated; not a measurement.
{"material": "amorphous As₄₈Sb₁₄Se₃₈", "nominal_atomic_percent": {"As": 48.0, "Sb": 14.0, "Se": 38.0}, "how_its_cells_were_made": "A learned potential (a NEP) cooled 6 melts of about 100 atoms (starting temperature 1200 K) at 0.7 K/ps, under 0.3 GPa, and another, PET-MAD, annealed them. VASP, in r²SCAN+rVV10 without spin, then relaxed each glass's atoms and volume at 0 K. The melts were cooled under a load, which was chosen to bring six trial glasses near their measured densities. So fast a quench leaves more disorder than a real glass has, and the composition may really crystallise or unmix.", "cell": "Number 3 of 6. One cell's values scatter about the glass's.", "atoms_in_the_cell": {"As": 48, "Sb": 14, "Se": 38}, "structure": {"method": "A learned potential's quench, last relaxed in r²SCAN+rVV10 by our DFT code.", "cubic_cell_side_angstrom": 14.175, "positions_angstrom": {"As": [[6.71, 11.03, 1.71], [13.1, 5.21, 1.6], [13.34, 1.79, 3.27], [9.44, 8.26, 11.7], [7.95, 1.69, 10.37], [1.56, 0.29, 1.33], [7.31, 8.19, 10.36], [13.22, 7.61, 11.59], [0.35, 2.28, 6.41], [8.33, 4.64, 3.69], [8.42, 13.67, 9.28], [13.8, 0.63, 10.95], [8.6, 4.67, 11.68], [2.74, 1.08, 4.61], [13.05, 2.81, 1.0], [5.45, 2.6, 12.74], [8.58, 11.67, 11.95], [11.02, 6.39, 4.85], [9.91, 6.21, 2.6], [5.22, 4.99, 9.77], [0.91, 5.96, 11.78], [0.02, 4.04, 10.43], [10.48, 4.99, 10.13], [3.52, 13.77, 2.73], [12.39, 11.82, 13.01], [10.6, 10.03, 8.24], [9.0, 13.28, 13.72], [0.02, 5.84, 7.25], [8.65, 9.79, 2.74], [12.61, 0.08, 13.09], [0.87, 9.13, 10.77], [10.75, 13.66, 10.21], [10.1, 9.75, 0.72], [4.13, 4.52, 11.96], [0.2, 6.44, 4.82], [8.22, 9.69, 13.3], [5.87, 11.93, 3.87], [10.34, 0.7, 12.31], [7.51, 5.8, 9.76], [12.79, 4.74, 4.07], [1.54, 2.33, 2.81], [2.64, 4.65, 4.83], [2.44, 5.04, 7.3], [10.83, 12.09, 0.71], [10.27, 10.11, 5.75], [10.85, 11.38, 11.1], [7.63, 3.87, 1.39], [5.73, 13.43, 11.57]], "Sb": [[4.93, 8.87, 7.24], [1.57, 7.58, 0.15], [13.9, 12.27, 6.03], [7.37, 0.98, 5.69], [0.03, 9.17, 8.22], [5.8, 2.46, 8.84], [0.85, 10.76, 2.42], [8.04, 11.52, 6.55], [3.95, 10.54, 13.45], [2.65, 13.24, 9.04], [4.24, 6.81, 4.4], [9.87, 1.23, 2.4], [5.0, 4.6, 1.59], [9.78, 2.78, 8.72]], "Se": [[2.29, 7.22, 10.22], [13.71, 0.32, 7.5], [2.14, 2.78, 7.97], [2.28, 11.16, 7.63], [7.35, 1.56, 1.88], [1.31, 5.21, 1.28], [8.17, 8.78, 8.18], [4.37, 2.91, 4.83], [2.78, 8.39, 5.86], [7.72, 3.49, 7.21], [9.86, 2.9, 4.39], [4.59, 11.86, 10.18], [1.01, 2.42, 11.91], [5.04, 6.08, 13.56], [2.77, 11.79, 3.87], [1.72, 8.34, 2.61], [12.9, 11.43, 8.32], [9.04, 6.45, 13.21], [11.8, 7.99, 8.48], [9.45, 14.09, 7.09], [12.84, 3.85, 7.28], [6.35, 9.82, 5.11], [7.87, 7.54, 2.46], [8.13, 12.78, 4.15], [5.59, 13.9, 6.91], [5.89, 6.59, 6.43], [4.22, 1.17, 11.25], [13.24, 8.13, 13.96], [1.07, 12.91, 11.12], [11.54, 11.93, 4.82], [12.65, 8.18, 4.63], [12.06, 3.79, 11.54], [10.65, 2.96, 0.67], [13.75, 13.64, 2.49], [4.9, 12.92, 13.8], [4.93, 9.47, 1.47], [1.56, 11.32, 0.02], [4.02, 2.46, 0.55]]}}, "density": {"method": "The volume that VASP's r²SCAN+rVV10 gave after the learned potential's quench.", "known_error": "It was about 4% under the measured density in 32 chalcogenide glasses and films.", "g_per_cm3": 4.84}, "thermal_conductivity": {"method": "Calculated by the harmonic theory of Allen and Feldman, in r²SCAN+rVV10 without spin, by our plane-wave PAW DFT code. That relaxed the cell's atoms again at its volume, to 0.003 eV/Å, and found its force constants by perturbation theory, at 300 eV and Γ. They were interpolated to 4×4×4 wavevectors, with the long-ranged forces of the Born charges. A mode's diffusivity sums its couplings to the others by the heat flux, and we gave that sum's delta function a Gaussian's standard deviation of 0.39 meV, which is four spacings of the lower half of the modes. The modes have Bose–Einstein statistics, and the structure is frozen at every temperature. Anharmonicity, the long free paths of sound waves, any electrons' heat and a film's interfaces are left out.", "known_error": "It usually reads low, and it failed its check on changes. For about 35 chalcogenide glasses and films at room temperature, it gave a median of about 0.75 of the measured value, and 0.6 to 1.15 for eight in ten. Most bulk selenides read about 0.7, as did Ge₂Sb₂Te₅, the best-measured film, while one laboratory's films and two Te-rich glasses mostly read high. It followed the changes among bulk Ge–Ga–Se glasses, but among like tellurides it did worse than assuming none. Other temperatures are unchecked, and many such glasses soften or crystallise below 600 K.", "cautions": ["Some of these results are doubtful; see the notes after them."], "at_300_k_w_per_m_k": 0.149, "along_x_y_and_z_at_300_k_w_per_m_k": [0.135, 0.182, 0.132], "by_temperature_w_per_m_k": {"100 K": 0.136, "150 K": 0.143, "200 K": 0.147, "250 K": 0.148, "300 K": 0.149, "400 K": 0.15, "500 K": 0.151, "600 K": 0.151}, "notes_on_the_results": {"cautions": ["In this cell, some interpolated modes away from Γ are imaginary, and are left out."]}}, "dielectric_response": {"method": "Perturbation theory in r²SCAN+rVV10 by our DFT code, on one shifted k-point, with the ions' part from the harmonic modes at Γ. One soft mode can dominate that part in a cell.", "known_error": "These weren't checked against measurements, and defect levels in a quenched cell's gap can inflate them. In 99 chalcogenide cells the electronic constant was a median 6% above that of a method in VASP, and the static one 9%.", "electronic_dielectric_constant": 10.6, "static_dielectric_constant": 30.3, "mean_born_charges_e": {"As": 0.52, "Sb": 2.67, "Se": -1.64}}, "run_times": ["r²SCAN+rVV10 relaxation, perturbation theory with a field and Allen–Feldman sums in our DFT code (100 atoms): 1,248 s on 16 vCPUs (AMD EPYC)."]}